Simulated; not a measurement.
{"title": "SiH₂(g) + H* → SiH₃*, at a surface Ge atom next to Ge on H-covered Si(001)-2×1", "sort": "insertion in a surface bond", "process": "epitaxy on Si from the vapour, or its doping, pretreatment or contamination", "equation": "SiH₂(g) + H* → SiH₃*", "surface": "H-covered Si(001)-2×1: rows of dimers, eight to a cell. Each dangling bond bears H. The site is the two atoms of one dimer (Ge and Ge), which each bear H. The step takes place at the first of those two atoms. In the equation, * marks a group on the surface.", "molecules": ["silylene"], "series": [{"series": "insertion in a surface bond, as the site's atoms change (reaction: SiH₂(g) + H* → SiH₃*; crystal: Si; face: (001)-2×1; cover of the other sites: H)", "what_changes": "the site's atoms", "here": "at a surface Ge atom next to Ge"}, {"series": "insertion in a surface bond, as the reaction changes (crystal: Si; face: (001)-2×1; cover of the other sites: H; at a surface Ge atom next to Ge)", "what_changes": "the reaction", "here": "SiH₂(g) + H* → SiH₃*"}], "method": {"slab": "The slab has 7 atomic layers, and was built at the bulk's r²SCAN+rVV10 lattice constants. Its lowest two layers are held, as is the underside's ending of H. The top's reconstruction and cover were chosen, and weren't tested against others. For this record DFT relaxed all but the 64 held atoms of the slab's 160 (Ge₂Si₁₁₀H₄₈), in a periodic cell of 15.37 by 15.37 Å at 90° (2.36 nm²) that is 25 Å high.", "dft": "Plane-wave PAW DFT in our DFT code, with a cutoff of 510 eV (around which the plane waves fade out), the single k-point (0.25, 0.25), Gaussian smearing of 0.02 eV and a dipole correction. Each gas is one molecule in a box, at the same cutoff. Structures were converged on r²SCAN+rVV10's own forces, to 0.03 eV/Å unless a doubt says otherwise, by our optimiser, in which a learned potential only chooses the next point. Each energy is then a single point with a search for lower electronic states, magnetic ones included. The values in HSE06-D3(BJ), rev-vdW-DF2, RPBE and ωB97M-V are such single points on r²SCAN+rVV10's structures, and not those methods' own minima or saddles. RPBE has no dispersion term, so can put a state that dispersion binds, as it does a large adsorbed molecule, far too high.", "search": "Paths were searched with the potential PET-MAD (PET-MAD-S 1.6, learned from r²SCAN without spin), with D3(BJ) added. From 1 choice of reacting atoms it relaxed 112 poses with the bonds half made, tried to climb from 17 of them to saddles, and drove the bonds from 10 other starts, and found 24 paths, repeats included. One of the lowest paths was then tried in DFT. A lower path, or another reaction altogether, may exist. Any barrier between the gas and the path's start wasn't searched for in DFT.", "clusters": "A value “on a cluster” is the slab's in ωB97M-V, plus the named method's less ωB97M-V's on H12Ge2Si3, which is cut from each structure around the reacting atoms, with H on its 8 cut bonds. A gas is its own cluster. Those runs are our DFT code's, all-electron and scalar-relativistic, with the functionals in x2c-TZVPPall with added diffuse functions, and with no counterpoise correction. CCSD(T) is on restricted Hartree–Fock orbitals, with a frozen core and frozen natural orbitals, in x2c-TZVPPall, and MP2 adds the step to x2c-QZVPPall with diffuse functions, without extrapolating. Whatever the cluster leaves out, such as most of a molecule's binding by dispersion, stays the hybrid's. As a test of the cut, the change from r²SCAN+rVV10 to ωB97M-V in the reaction energy differs by 0.04 eV between cluster and slab, or 1% of that value.", "zero_point_terms": "They are harmonic, from the vibrations of 9 atoms at and around the reacting bonds, with all the others held. Each is for r²SCAN+rVV10's own states, and needn't suit a method whose value is between others."}, "known_errors": ["This sort of step hasn't been checked against measurements. Where 17 of our saddles' energies from the gas were set against experiments, mostly for small molecules on silicon and metals, r²SCAN+rVV10 was off by 0.38 eV on average (70% of their mean size), and too low in 16. On the same structures the error was 0.30 eV (55%) in rev-vdW-DF2, 0.28 eV (51%) in RPBE.", "In 94 random steps of this kind, a second search with two to four times the tries found a path more than 0.1 eV lower, or one with no barrier, in 6, where barriers averaged 1.0 eV. Six slower ones hadn't ended, and neither search can find a mechanism that wasn't among its routes.", "On our structures, mostly of non-metals, VASP's single points repeated 133 of r²SCAN+rVV10's barriers to 0.008 eV on average (1% of their mean size), and 159 reaction energies to 0.012 eV (1%). A finer k-mesh moved such values by under 0.01 eV on average (under 1%), and by 0.17 eV at most.", "Energies are electronic ones, extrapolated to no smearing, with no zero-point, thermal or entropy terms and no spin–orbit coupling. They hold for this slab and coverage, and the slab's size wasn't varied for this case."], "doubts": ["Some of these results are doubtful; see the notes after them."], "reacting_bonds": {"site_and_mechanism": "the Si atom enters the Ge–H bond", "bonds_to_form": ["Si161–Ge11", "Si161–H159"], "bonds_to_break": ["Ge11–H159"]}, "outcome": "No barrier was found along this path. DFT followed it downhill to the reacted state. It starts 0.17 eV below the reactants apart, with the gas's nearest atom 3.0 Å from one of the surface's.", "values": [{"quantity": "barrier from the path's start to its end", "definition": "No saddle was found, in r²SCAN+rVV10. The other methods didn't test that.", "eV": {"r²SCAN+rVV10": 0.0}}, {"quantity": "reaction energy", "definition": "The energy of the path's end less that of the reactants apart. It's negative where the step releases energy. The product is the minimum in which this path ends, and may not be the lowest.", "eV": {"r²SCAN+rVV10": -3.1, "CCSD(T) on a cluster": -2.88, "HSE06-D3(BJ)": -3.15, "rev-vdW-DF2": -2.88, "RPBE": -2.59, "ωB97M-V": -2.82}, "agreement": "The slab's 4 methods with dispersion agree on the sign, and span 0.33 eV, or 11% of r²SCAN+rVV10's value. RPBE, without dispersion, has the same sign as r²SCAN+rVV10.", "zero_point_term_to_add_eV": {"r²SCAN+rVV10": 0.16}}], "states": {"about": "All of these are r²SCAN+rVV10's, unless a key names another method. An atom's number is its place in the cell, and a bonded neighbour is any atom within about 1.3 times the sum of the covalent radii, which at a saddle can be a mere contact. Energies count from the surface before the step, with any arriving gas far away. Stiff vibrations are the harmonic ones above 1300 cm⁻¹, of the atoms around the reacting bonds alone. Bader's charges are left out where their basins were doubtful, and on a slab with covalent bonds between like atoms, where their signs can mislead. Löwdin's are on another scale, and are too positive by the electrons that their orbitals miss, as their mean shows. A slab's gap and edges are those of the whole thin slab at its k-points, surface states and underside included, so they aren't the material's own. Those points omit Γ, so they can overstate even the slab's gap, and serve only to compare states. Where a molecule has no bound empty level, its LUMO is a state of its box. The dipole is the whole cell's, and is positive where its positive end is on top.", "in_order": [{"state": "the surface before the step", "is": "a minimum", "lengths_Å": {"Ge11–H159": 1.54}, "stiff_vibrations_per_cm": [2061, 2067], "bonded_neighbours_Å": {"Ge11": "H159 1.54, Si23 2.39, Si27 2.39, Ge12 2.49", "H159": "Ge11 1.54"}, "loewdin_charges_e": {"Ge11": 0.05, "H159": -0.01, "mean of all atoms": 0.04}, "gap_eV": {"r²SCAN+rVV10": 1.99, "HSE06-D3(BJ)": 2.44}, "band_edges_from_the_vacuum_eV": {"r²SCAN+rVV10": {"highest_filled": -5.37, "lowest_empty": -3.38}, "HSE06-D3(BJ)": {"highest_filled": -5.62, "lowest_empty": -3.17}}, "dipole_e_Å": 0.21}, {"state": "the arriving gas", "is": "a molecule of SiH₂", "stiff_vibrations_per_cm": [2040, 2044], "bonded_neighbours_Å": {"Si161": "H163 1.52, H162 1.52"}, "loewdin_charges_e": {"Si161": 0.29, "mean of all atoms": 0.05}, "homo_lumo_gap_eV": {"r²SCAN+rVV10": 2.58, "HSE06-D3(BJ)": 3.01}}, {"state": "the path's start", "is": "no minimum, but the point from which DFT's free relaxation began, as the potential's search placed it", "energy_eV": -0.17, "lengths_Å": {"Si161–Ge11": 4.23, "Si161–H159": 2.95, "Ge11–H159": 1.55}}, {"state": "the path's end", "is": "a minimum", "energy_eV": -3.1, "lengths_Å": {"Si161–Ge11": 2.37, "Si161–H159": 1.49, "Ge11–H159": 3.2}, "stiff_vibrations_per_cm": [2056, 2202, 2215, 2216], "bonded_neighbours_Å": {"Ge11": "Si161 2.37, Si27 2.40, Si23 2.40, Ge12 2.50", "H159": "Si161 1.49", "Si161": "H163 1.48, H159 1.49, H162 1.49, Ge11 2.37"}, "loewdin_charges_e": {"Ge11": -0.08, "H159": -0.06, "Si161": 0.44, "mean of all atoms": 0.04}, "gap_eV": {"r²SCAN+rVV10": 1.99, "HSE06-D3(BJ)": 2.44}, "dipole_e_Å": 0.22}]}, "structures": {"about": "Positions in Å of the reacting groups and the atoms that hold them, with the vacuum along +z. The slab is periodic in its plane, so two bonded atoms may be printed a cell apart. The minima and saddles are r²SCAN+rVV10's.", "the path's start": "Ge11 8.39 7.67 15.06; Ge12 10.88 7.68 15.04; Si23 7.80 5.73 13.78; Si27 7.79 9.63 13.80; H159 7.88 7.64 16.52; Si161 8.88 6.76 19.17; H162 8.26 5.37 19.07; H163 10.26 6.20 18.86", "the path's end": "Ge11 8.36 7.69 15.05; Ge12 10.85 7.69 15.02; Si23 7.80 5.74 13.76; Si27 7.79 9.63 13.77; H159 7.78 8.91 17.96; Si161 7.54 7.61 17.27; H162 6.08 7.33 17.28; H163 8.25 6.53 18.01"}, "notes_on_the_results": {"doubts": ["The single point of the arriving gas has a force of 0.24 eV/Å, where the run that made its structure had 0.01."]}, "run_times": ["relaxations with the learned potential PET-MAD and D3(BJ) (160 atoms): 35 s on 8 vCPUs (AMD EPYC).", "search for the step's paths with the learned potential PET-MAD and D3(BJ) (163 atoms): 3,841 s on 16 vCPUs (Intel Xeon).", "r²SCAN+rVV10 relaxation in our DFT code, with the learned potential PET-MAD choosing the steps, 4 runs (160 to 163 atoms): 67 to 233 s each on 16 vCPUs (AMD EPYC).", "r²SCAN+rVV10 single point in our DFT code, with a search for lower electronic states, 6 runs (160 to 163 atoms): 87 to 511 s each on 16 vCPUs (AMD EPYC, Intel Xeon).", "r²SCAN+rVV10 relaxation of a molecule in our DFT code, with the learned potential PET-MAD choosing the steps (3 atoms): 16 s on 8 vCPUs (AMD EPYC).", "r²SCAN+rVV10 single point of a molecule in our DFT code, with a search for lower electronic states (3 atoms): 55 s on 8 vCPUs (AMD EPYC).", "r²SCAN+rVV10 search for saddles and their ends in our DFT code, with the learned potential PET-MAD choosing the steps (163 atoms): 244 s on 16 vCPUs (AMD EPYC).", "rev-vdW-DF2 single point of a molecule in our DFT code, with a search for lower electronic states (3 atoms): 14 s on 8 vCPUs (AMD EPYC).", "RPBE single point of a molecule in our DFT code, with a search for lower electronic states (3 atoms): 8 s on 8 vCPUs (AMD EPYC).", "HSE06-D3(BJ) single point of a molecule in our DFT code, with a search for lower electronic states (3 atoms): 20 s on 8 vCPUs (AMD EPYC).", "ωB97M-V single point of a molecule in our DFT code, with a search for lower electronic states (3 atoms): 45 s on 8 vCPUs (AMD EPYC).", "rev-vdW-DF2 single point in our DFT code, with a search for lower electronic states, 2 runs (160 to 163 atoms): 69 to 105 s each on 16 vCPUs (AMD EPYC, Intel Xeon).", "RPBE single point in our DFT code, with a search for lower electronic states, 2 runs (160 to 163 atoms): 40 to 56 s each on 16 vCPUs (AMD EPYC).", "HSE06-D3(BJ) single point in our DFT code, with a search for lower electronic states, 2 runs (160 to 163 atoms): 20 to 26 s each on one H200.", "ωB97M-V single point in our DFT code, with a search for lower electronic states, 2 runs (160 to 163 atoms): 59 to 72 s each on one H200.", "r²SCAN+rVV10 force constants by finite differences in our DFT code, 2 runs (160 to 163 atoms): 331 to 517 s each on 16 vCPUs (AMD EPYC).", "r²SCAN+rVV10 force constants by finite differences in our DFT code (3 atoms): 43 s on 8 vCPUs (AMD EPYC).", "single points of a molecule or a capped cluster in HSE06-D3(BJ), ωB97M-V, r²SCAN+rVV10, in a triple-zeta basis, in our DFT code, 3 runs (3 to 17 atoms): 4 to 15 s each on 8 vCPUs (AMD EPYC, Intel Xeon).", "CCSD(T) of a molecule or a capped cluster in a triple-zeta basis, with MP2 in a quadruple-zeta one, in our DFT code, 2 runs (14 to 17 atoms): 30 to 50 s each on 16 vCPUs (AMD EPYC).", "CCSD(T) of a molecule or a capped cluster in a triple-zeta basis, with MP2 in a quadruple-zeta one, in our DFT code (3 atoms): 5 s on 8 vCPUs (AMD EPYC)."]}